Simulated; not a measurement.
{"formula": "Ir2Zn3Ga", "space_group": "C2/c", "property": "plasma frequency and Fermi velocity", "method": {"name": "r²SCAN", "program": "The DFT code and BoltzTraP2 26.3.1", "known_error": "In our tests on 28 metals, its plasma frequencies missed the measured ones by 13% in the median and were mostly too high, most of all in the magnets Fe and FeSn, at 1.7 and 2.6 times the measured."}, "notes": ["BoltzTraP2 interpolated the bands from 2321 irreducible k-points. The sums over the Fermi surface are at 300 K, without spin–orbit coupling. The plasma frequency is Drude's, unscreened. All electrons are taken to have one mean free path λ, which isn't calculated. Correlations that make electrons heavier are left out."], "values": {"plasma_frequency_eV": 3.9, "rms_fermi_velocity_1e5_m_per_s": 5.01, "resistivity_times_mean_free_path_1e-16_ohm_m2": 17.7, "lowest_plasma_frequency_eV": 3.33, "highest_plasma_frequency_eV": 4.44, "resistivity_times_mean_free_path_along_best_axis_1e-16_ohm_m2": 14.7, "resistivity_times_mean_free_path_along_worst_axis_1e-16_ohm_m2": 21.1}, "structure": {"cell": {"a": 5.025, "b": 9.602, "c": 8.341, "beta": 103.42}, "sites": [["Ir", "8f", 0.1329, 0.1277, 0.0083], ["Zn", "4e", 0, 0.7198, 0.25], ["Zn", "8f", 0.1141, 0.3761, 0.463], ["Ga", "4e", 0, 0.0186, 0.25]], "relaxed_in": "r²SCAN", "starting_structure": "a calculated one from the Alexandria database"}, "ground_state": {"method": "r²SCAN", "program": "dft", "energy_above_hull_meV_per_atom": 100, "magnetic_order": "none"}, "notes_on_the_results": {"notes": ["The plasma frequency is 4.44 eV at 6° from a, 3.86 at 6° from the normal to the ab plane and 3.33 along b, with a root mean square of 3.90. On their own k-mesh, these sums have 0.38 states per eV and atom at the Fermi level.", "The resistivity times λ is 14.7 × 10⁻¹⁶ Ω m² at 4° from the normal to the bc plane, 18.5 at 4° from c and 21.1 along b, with a harmonic mean of 17.7."]}, "run_times": {"this_property": ["r²SCAN single point with band energies, 8 runs (12 atoms, 245 k-points): from 12 s (bands at 113 k-points) to 80 s (bands at 1,160 k-points) on 16 vCPUs, summing to 4.0 min.", "BoltzTraP2, band interpolation and Boltzmann transport, 4 runs (12 atoms, 9 bands): from 4 s (113 irreducible k-points) to 27 s (2,321 irreducible k-points) on 4 vCPUs (Intel Xeon), summing to 45 s.", "Together these used 68 vCPU-minutes."]}}